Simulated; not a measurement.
{"step": "H2O* → OH* + H*", "covered_by": "(MeCp)*, 3 in the cell, or 1.9 a nm²", "abbreviations": {"MeCp": "methylcyclopentadienyl, C6H7"}, "face": "Rh(111)", "about": "Part of a network of reactions for the thermal atomic layer deposition of Rh on itself. The slab was cut from the crystal at rev-vdW-DF2's lattice (a = 3.811 Å), and is 6.6 Å thick, with its lowest 50% of atoms held. In rev-vdW-DF2's tests of this slab with Cl, CO and an adatom, a finer k-mesh than the energies' moved an energy of adsorption by up to 0.01 eV (0.6%), a wider cell (where the site was the same) by 0.04 eV (2.1%), and more held layers by 0.06 eV (3.0%), where the percentages are of those energies' mean size. The clean slab has no moment in rev-vdW-DF2, but r²SCAN+rVV10 has a magnetic state that is 3 meV an atom lower, which isn't used.", "method": "Plane-wave PAW DFT in our DFT code. rev-vdW-DF2 made the structures and vibrations, from starts that learned potentials proposed, and r²SCAN+rVV10, optB88-vdW and RPBE are single points on those structures. optB88-vdW is close kin to rev-vdW-DF2, so their agreement shows little. RPBE has no dispersion, so it binds large fragments too weakly, to the slab and to each other. A star marks what is adsorbed. Energies are electronic, with no zero-point energy unless they say so. PET-MAD ran with D3 dispersion. The slab is Rh100, with its lowest 50 atoms held, in a cell of 1.57 nm² by 25 Å, with a dipole correction. Its k-mesh is 2×2 shifted for structures and 3×3 for energies, which are extrapolated from a Gaussian smearing of 0.2 eV. Each energy had a search for lower electronic states. rev-vdW-DF2's also tested for a magnet, and the other methods have spin only where it found one. In a bond or a structure the slab's atoms are marked (s) and the layer's (l), and z is from the slab's highest atom under the layer alone. Atoms count as bonded within 1.22 times the sum of their covalent radii plus 0.1 Å, and hollows of different stacking aren't told apart. Wavenumbers are with the slab held still, so by the reduced mass the stretch of a bond to one of its atoms is too low, by up to about half where that atom is much the lighter. The layer is held still too, so the stretch of a heavy atom's bond to one of its light atoms can be several times too low. The layer's copies are spectators, and whatever the equation names is added to them. Every structure has that same count, which stay whole on the slab but are arranged anew, and its energy is taken against the layer alone, as its own search arranged it, which needn't be the lowest way. What is added can squeeze the spectators into the rest of a small cell, which can cost more than on a wide face at this coverage. Only a metal atom that is added, bare or in a complex, may bond to spectators, and not if one of its ligands is their like. Any other bond to one counts as another species, and so as another step. Whether such a layer would form, or last at a process's temperature, isn't tested here. Each reactant and product is at its lowest found, in a cell of its own with the whole layer.", "the_layer_alone_in_rev-vdW-DF2": {"copies_by_their_bonds": {"C to 1 Rh (×5)": 3}}, "search": "The learned potential PET-MAD began 18 scans and 40 guesses with the bonds half made, tried tops in 64 further arrangements of the spectators, and refined the lowest. DFT tried 3 of its lowest paths, and a lower one may exist. Moves between sites, of the spectators too, are taken to be faster than the step.", "known_errors": ["Against 15 barriers of small molecules on Ru, Rh, Ir and NiAl, derived from measurements (three are those of functionals that match molecular beams, one of them RPBE), the mean absolute error was 0.41 eV (46% of the mean size) in rev-vdW-DF2, 0.50 (55%) in r²SCAN+rVV10, 0.35 (39%) in optB88-vdW and 0.16 (18%) in RPBE. On average rev-vdW-DF2 put the 7 from the gas 0.56 eV (77%) too low, the 5 splittings on the surface 0.29 eV (31%) too low and the 3 recombinations 0.28 eV (22%) too high. In rev-vdW-DF2, 29 differences between them of over 0.2 eV (0.87 on average) were 58% off, and 86% had the right sign. So rev-vdW-DF2 missed our pass mark (0.2 eV and 25%, with differences under 50% off and 85% right in sign). RPBE met it. Trends between faces are barely tested. No measured case had a halogen, a precursor or a large ligand, or was on Mo or a silicide.", "That check is of clean faces. Among spectators only two values were checked, water's binding among O on Ru and CO's barrier to burning among O on Rh (with 0.44 of a layer, against the measured 0.5), and the mean absolute error was 0.18 eV (20% of the mean size) in rev-vdW-DF2, 0.33 (37%) in r²SCAN+rVV10, 0.18 (21%) in optB88-vdW and 0.27 (30%) in RPBE. These are too few for a pass.", "A lower arrangement may exist. A fragment that is no step's reactant has seldom had such a start.", "Of 161 random states and tops on covered faces, a search twice as long from another seed found one lower by over 0.1 eV for 29 (18%), by 1.12 eV at most, and only a higher one for 25. It found one for 1 of the 2 that had none.", "In 14 random cases with no spin in the narrower cells, VASP's r²SCAN+rVV10 gave the saddles' heights over their two ends within 0.008 eV of this program's on average (1.0% of their mean size), and 0.04 eV at worst."], "outcome": "The top is a saddle that was converged on DFT's forces, with a negative curvature along its mode. DFT relaxations from its two sides gave the structures before and after it. Those could stop at 0.05 eV/Å, so either may be a shelf and no true minimum.", "top_above_the_reactants_eV": {"covered": {"rev-vdW-DF2": 0.75, "r²SCAN+rVV10": 0.72, "optB88-vdW": 0.8, "RPBE": 1.03, "range": "0.31 eV, 38% of their mean size (0.08 eV without RPBE)"}, "clean": {"rev-vdW-DF2": 0.92, "r²SCAN+rVV10": 0.97, "optB88-vdW": 0.95, "RPBE": 1.01}}, "top_above_the_free_molecule_eV": {"covered": {"rev-vdW-DF2": 0.33, "r²SCAN+rVV10": 0.24, "optB88-vdW": 0.34, "RPBE": 0.92, "range": "0.68 eV, 149% of their mean size (0.10 eV without RPBE)", "signs": "agree"}, "clean": {"rev-vdW-DF2": 0.41, "r²SCAN+rVV10": 0.32, "optB88-vdW": 0.44, "RPBE": 0.93}}, "top_above_the_products_eV": {"covered": {"rev-vdW-DF2": 0.84, "r²SCAN+rVV10": 0.99, "optB88-vdW": 0.84, "RPBE": 0.68, "range": "0.31 eV, 37% of their mean size (0.15 eV without RPBE)"}, "clean": {"rev-vdW-DF2": 0.95, "r²SCAN+rVV10": 1.14, "optB88-vdW": 0.94, "RPBE": 0.77}}, "reaction_energy_eV": {"covered": {"rev-vdW-DF2": -0.09, "r²SCAN+rVV10": -0.27, "optB88-vdW": -0.04, "RPBE": 0.35, "range": "0.62 eV, 331% of their mean size (0.23 eV without RPBE)", "signs": "differ, but only by RPBE's"}, "clean": {"rev-vdW-DF2": -0.03, "r²SCAN+rVV10": -0.17, "optB88-vdW": 0.01, "RPBE": 0.24}}, "rise_of_the_top_from_the_clean_face_eV": {"rev-vdW-DF2": -0.08, "r²SCAN+rVV10": -0.08, "optB88-vdW": -0.1, "RPBE": -0.01, "range": "0.09 eV, of values near zero (0.02 eV without RPBE)", "signs": "too near zero to tell"}, "rates": {"about": "By transition-state theory, at kT/h over the highest in free energy of the top and the two sides, with no tunnelling, diffusion or count of equivalent paths. Where two fragments meet, a constant is per site, and is to be multiplied by both coverages. The adsorbate's atoms vibrate harmonically on a rigid slab, with imaginary modes and those under 50 cm⁻¹ raised to that, which understates the entropy of what is loosely bound. They leave out the layer's own vibrations and the entropy of its arrangements.", "°C": [200, 300, 400], "forward": {"rev-vdW-DF2_zero_point_change_to_the_top_eV": -0.18, "rev-vdW-DF2_prefactor_over_the_top_at_300_°C_per_s": "3.0e+11", "log10_rate_constant_per_s": {"rev-vdW-DF2": [5.4, 6.5, 7.2], "r²SCAN+rVV10": [5.7, 6.7, 7.4], "optB88-vdW": [4.8, 6.0, 6.8], "RPBE": [2.4, 4.0, 5.1], "range": [3.3, 2.7, 2.3], "range_without_RPBE": [0.9, 0.7, 0.6]}}, "backward": {"rev-vdW-DF2_zero_point_change_to_the_top_eV": -0.08, "rev-vdW-DF2_prefactor_over_the_top_at_300_°C_per_s": "2.7e+13", "log10_rate_constant_per_s": {"rev-vdW-DF2": [5.3, 6.8, 7.8], "r²SCAN+rVV10": [3.6, 5.4, 6.7], "optB88-vdW": [5.2, 6.7, 7.8], "RPBE": [7.0, 8.2, 9.0], "range": [3.4, 2.8, 2.3], "range_without_RPBE": [1.7, 1.4, 1.1]}}, "from_the_gas": {"about": "Of an ideal gas that is trapped at every collision, and then either leaves or takes this step, on 15 sites a nm². It assumes a free way to where the path begins, which may be a ready hole in the layer, so the real chance may be orders of magnitude lower.", "collisions_per_site_and_s_at_10_Pa": [19000.0, 17000.0, 16000.0], "log10_chance_per_collision_if_the_way_in_is_free": {"rev-vdW-DF2": [-4.7, -4.2, -3.9], "r²SCAN+rVV10": [-3.7, -3.4, -3.2], "optB88-vdW": [-4.8, -4.3, -3.9], "RPBE": [-11.0, -9.4, -8.3], "range": [7.3, 6.0, 5.1], "range_without_RPBE": [1.1, 0.9, 0.7]}}}, "in_rev-vdW-DF2": {"apart": {"H2O*": "no bond to the slab", "H*": "H to 3 Rh", "OH*": "O to 2 Rh"}, "along_the_path": {"before": {"eV_against_the_top_on_the_structures_mesh": -0.71, "parting_O1–H3_Å": 0.98, "bonded": "no bond to the slab"}, "top": {"eV_against_the_top_on_the_structures_mesh": 0.0, "parting_O1–H3_Å": 1.49, "bonded": "O to 1 Rh; H to 1 Rh"}, "after": {"eV_against_the_top_on_the_structures_mesh": -0.79, "parting_O1–H3_Å": 4.38, "bonded": "O to 2 Rh; H to 3 Rh"}}, "at_the_top": {"bonds_to_the_slab_Å": {"O1–Rh(s)": [2.13], "H3–Rh(s)": [1.81]}, "own_bonds_Å": {"O1–H2": 0.98}, "bader_charge_e": -0.33, "bader_charges_e": {"O1": -0.98, "H2": 0.51, "H3": 0.13}, "work_function_eV": {"the_layer_alone": 3.85, "with_it": 3.92}, "wavenumbers_cm-1": "950i 101 169 298 365 642 745 840 3586", "to_the_nearest_spectators_Å": ["H2–H(l) 2.55", "O1–H(l) 2.58", "H3–H(l) 3.40"], "structure_Å": "O1 0.00 0.00 1.92; H2 -0.29 -0.89 2.19; H3 -1.13 0.47 1.06; Rh(s) 0.46 -0.27 -0.15; Rh(s) -2.25 -0.23 -0.19; H(l) -2.80 -1.33 2.33; H(l) 2.45 0.74 2.26; H(l) -2.92 3.08 2.30"}}, "notes": ["H2O* is bound differently on the clean face (O to 1 Rh), so the two faces' values are of unlike states.", "Some of the clean face's values are from a cell of another width."], "run_times": ["a search for a fragment's layers with the learned potential PET-MAD (191 atoms): 3,828 s on 16 vCPUs (AMD EPYC).", "anneals by molecular dynamics, and relaxations with a learned potential, and not DFT (139 atoms): 109 s on one shared H100.", "relaxations with a learned potential, and not DFT (139 atoms): 2 s on one shared H100.", "rev-vdW-DF2 relaxation of a slab in our DFT code, 5 runs (139 atoms): 205 to 433 s each on 16 vCPUs (AMD EPYC).", "a run of our DFT code that needed more memory (139 atoms): 1,418 s on 16 vCPUs (AMD EPYC).", "rev-vdW-DF2 single point on a slab in our DFT code, with a search for lower electronic states (139 atoms): 635 s on 32 vCPUs (AMD EPYC).", "a search for a fragment's poses with the learned potential PET-MAD (103 atoms): 349 s on 16 vCPUs (Intel Xeon).", "a search for a step's saddles with the learned potential PET-MAD, 2 runs (103 to 142 atoms): 1,055 to 1,545 s each on 16 vCPUs (AMD EPYC).", "a search for a fragment's poses among spectators with the learned potential PET-MAD (142 atoms): 533 s on 16 vCPUs (AMD EPYC).", "rev-vdW-DF2 search for a saddle and its ends in our DFT code, with the learned potential PET-MAD choosing the steps (142 atoms): 4,608 s on 16 vCPUs (Intel Xeon).", "rev-vdW-DF2 single point on a slab in our DFT code, with a search for lower electronic states, 3 runs (139 to 142 atoms): 92 to 1,276 s each on 16 vCPUs (AMD EPYC, Intel Xeon).", "r²SCAN+rVV10 single point on a slab in our DFT code, with a search for lower electronic states, 2 runs (139 to 142 atoms): 764 to 1,041 s each on 16 vCPUs (Intel Xeon).", "optB88-vdW single point on a slab in our DFT code, with a search for lower electronic states, 2 runs (139 to 142 atoms): 456 to 474 s each on 16 vCPUs (Intel Xeon).", "RPBE single point on a slab in our DFT code, with a search for lower electronic states, 2 runs (139 to 142 atoms): 117 to 277 s each on 16 vCPUs (AMD EPYC, Intel Xeon).", "rev-vdW-DF2 force constants of an adsorbate by finite differences in our DFT code (142 atoms): 517 s on 16 vCPUs (AMD EPYC)."]}